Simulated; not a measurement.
{"formula": "HoPO4", "space_group": "I4_1/amd", "property": "the electronic and static permittivities, Born charges and optical vibrations at Γ", "method": {"name": "the dielectric response, starting from the crystal as relaxed in PBEsol", "program": "our DFT code", "run_in": "PBEsol", "as_run": ["Our DFT code calculated the response to a field and the vibrations at Γ by perturbation theory in PBEsol, for the relaxed crystal."], "by_quantity": ["birefringence: PBEsol, of the electrons alone, at long wavelengths; in size", "refractive index: PBEsol, of the electrons alone, at long wavelengths"], "in_general": "Perturbation theory gives the electronic permittivity and, except in most magnets, the Born charges. Where it can't take the ground state's functional, another stands in. Harmonic vibrations give the ions' part. Against measurements, r²SCAN's electronic permittivity was typically 5% off (HSE06's 2%), at worst 31% high or 66% low, and the top frequency 3%. Across 120 crystals, r²SCAN's static permittivity was typically 4% off below 20, and 21% above. Our DFT code gives the electrons' response and force constants. A repeat uses VASP. Our own scripts take slopes where runs give only forces or Berry phases, impose symmetry and sum rules, find the modes, and apply Gonze and Lee's formulas.", "caveats": ["Our PAW files hold the 4f electrons of Ho in the core, as those of a trivalent ion, so its 4f moments and levels are left out unless a method treats that shell by name."]}, "notes": ["Our DFT code calculated the response to a field and the vibrations at Γ by perturbation theory in PBEsol, for the relaxed crystal."], "values": {"electronic_permittivity": 3.35, "static_permittivity": 8.9, "refractive_index": 1.83, "birefringence": 0.107, "lowest_optical_vibration_at_Γ_in_cm⁻¹": 112, "highest_vibration_at_Γ_without_the_longitudinal_shift_in_cm⁻¹": 1042, "highest_vibration_at_Γ_with_the_longitudinal_shift_in_cm⁻¹": 1164}, "structure": {"origin_choice": 2, "cell": {"a": 6.857, "c": 5.975}, "sites": [["Ho", "4a", 0, 0.75, 0.125], ["P", "4b", 0, 0.25, 0.375], ["O", "16h", 0, 0.0739, 0.2128]], "relaxed_in": "PBEsol", "starting_structure": "a measured one from the Crystallography Open Database"}, "notes_on_the_results": {"notes": ["Electronic permittivity ε∞, with the ions held: 3.22 in the plane of a and b and 3.61 along c, with a mean of 3.35. Well below the gap and above the vibrations, the mean gives a refractive index of 1.830, and the birefringence is 0.107, with the higher index for a field along c.", "Born charges in e, as means over directions: Ho +3.95, P +3.73 (principal values +3.37, +3.37 and +4.44), O −1.92 (principal values −2.95, −1.80 and −1.01).", "Static permittivity, with the ions free and the cell held: 8.46 in the plane of a and b and 9.69 along c, with a mean of 8.87. Of the 5.52 that the ions add to the mean, 2.58 comes from the vibration at 198 cm⁻¹ (kinetic energy 50% O, 34% Ho and 16% P), 1.61 from that at 268 cm⁻¹ (55% O, 35% Ho and 10% P) and 0.56 from that at 970 cm⁻¹ (59% O and 41% P). The polar vibrations' mean frequency, weighted by what each adds and taken over inverse squares, is 245 cm⁻¹.", "Optical vibrations at Γ, without the longitudinal shift, run from 112 to 1042 cm⁻¹, and number 33. The lowest one's kinetic energy is 100% O, and the highest one's 61% O and 39% P. With the field that a long polar wave brings, the highest frequency in any direction is 1164 cm⁻¹, and that vibration's kinetic energy is 53% O and 47% P."]}, "run_times": {"this_calculation": ["Our DFT code, PBEsol DFPT Γ-point phonons, permittivity and Born charges with their ground state (12 atoms, 4×4×4 k-mesh): 2.0 min on 4 vCPUs (Intel Xeon)."]}}